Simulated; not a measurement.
{"formula": "NbOI3", "space_group": "C2", "property": "Seebeck coefficient against doping and temperature", "of": {"carriers": "electrons"}, "method": {"name": "Boltzmann equation at a constant relaxation time, on r²SCAN's bands with spin–orbit coupling and without rVV10", "program": "The DFT code and BoltzTraP2 26.3.1", "known_error": "In our tests on 18 doped crystals with gaps under 1 eV in r²SCAN, it missed 76 measured coefficients by 24 μV/K in the median, and nine in ten by under 100. Our checks add no k-points between the lines that a note describes, so a value can occasionally be off by several times what they show, above all where many bands cross near an edge, as in a supercell."}, "notes": ["Each mass is that of one parabolic band with as many electrons and the same conductivity or Seebeck coefficient. Those are of the electrons alone, and count the undoped crystal's own among them.", "The values without an axis are for grains of all orientations side by side. In so low a symmetry the axes are the conductivity's principal ones, which are found anew at each doping and temperature.", "While one sign of carrier conducts, the coefficient depends on how the relaxation time changes with energy, and not on its length. The second set of values has scattering in proportion to the density of states, which in doped crystals missed measurements by more, nearly always falling short, and sometimes had the wrong sign.", "The highest power factor is sought among the dopings of 10¹⁷ to 10²¹ per cm³ that give the coefficient the carriers' own sign, and leave the Fermi level within 0.5 eV of the gap.", "Doping only moves the Fermi level in the static crystal's bands, which is crude at 10²¹ per cm³. Phonon drag and polarons are left out, and whether the crystal can be so doped or so heated isn't calculated."], "caution": "Some of these results are doubtful; see the notes after them.", "structure": {"cell": {"a": 14.592, "b": 3.929, "c": 12.611, "beta": 120.01}, "sites": [["Nb", "4c", 0.1238, 0, 0.1963], ["O", "4c", 0.1176, 0.5421, 0.1869], ["I", "4c", 0.1048, 0.0567, 0.9548], ["I", "4c", 0.1082, 0.0491, 0.3974], ["I", "4c", 0.1671, 0.5501, 0.7093]], "relaxed_in": "r²SCAN+rVV10", "starting_structure": "a calculated one from the Materials Project"}, "values": {"net_doping_per_cm3": [1e+18, 1e+19, 1e+20, 1e+21], "seebeck_coefficient_microvolt_per_K": {"300 K": [-706, -508, -309, -106], "600 K": [-701, -546, -348, -144], "900 K": [368, -289, -366, -168]}, "seebeck_coefficient_with_scattering_by_density_of_states_microvolt_per_K": {"300 K": [-699, -500, -302, -106], "600 K": [-599, -542, -344, -141], "900 K": [534, 47, -354, -164]}, "seebeck_coefficient_by_axis_microvolt_per_K": {"best conducting": {"300 K": [-700, -502, -302, -99], "600 K": [-733, -540, -342, -138], "900 K": [549, -521, -365, -164]}, "second": {"300 K": [-722, -523, -324, -121], "600 K": [-615, -554, -357, -150], "900 K": [-275, 48, -361, -169]}, "third": {"300 K": [-714, -516, -317, -116], "600 K": [-735, -562, -363, -162], "900 K": [219, -408, -387, -189]}}, "conductivity_over_relaxation_time_1e18_per_ohm_m_s": {"300 K": [0.006, 0.06, 0.6, 5.5], "600 K": [0.005, 0.048, 0.48, 4.3], "900 K": [0.051, 0.051, 0.38, 3.4]}, "conductivity_over_relaxation_time_by_axis_1e18_per_ohm_m_s": {"best conducting": {"300 K": [0.012, 0.12, 1.2, 11], "600 K": [0.0093, 0.092, 0.91, 8.0], "900 K": [0.11, 0.078, 0.71, 6.3]}, "second": {"300 K": [0.0041, 0.041, 0.41, 4.2], "600 K": [0.004, 0.037, 0.37, 3.4], "900 K": [0.029, 0.059, 0.3, 2.7]}, "third": {"300 K": [0.0018, 0.018, 0.18, 1.7], "600 K": [0.0016, 0.016, 0.15, 1.4], "900 K": [0.012, 0.016, 0.13, 1.3]}}, "undoped_seebeck_coefficient_microvolt_per_K": {"600 K": 595, "900 K": 435}, "undoped_seebeck_coefficient_with_scattering_by_density_of_states_microvolt_per_K": {"600 K": 785, "900 K": 548}, "undoped_seebeck_coefficient_by_axis_microvolt_per_K": {"best conducting": {"600 K": 799, "900 K": 564}, "second": {"600 K": -228, "900 K": -158}, "third": {"600 K": 420, "900 K": 318}}, "undoped_conductivity_over_relaxation_time_1e18_per_ohm_m_s": {"600 K": 0.002, "900 K": 0.058}, "undoped_conductivity_over_relaxation_time_by_axis_1e18_per_ohm_m_s": {"best conducting": {"600 K": 0.0046, "900 K": 0.14}, "second": {"600 K": 0.0011, "900 K": 0.027}, "third": {"600 K": 0.00041, "900 K": 0.013}}, "undoped_carriers_of_each_sign_per_cm3": {"600 K": 6.8e+16, "900 K": 2.2e+18}, "fermi_level_above_the_conduction_band_bottom_eV": {"300 K": [-0.16, -0.1, -0.04, 0.04], "600 K": [-0.36, -0.24, -0.12, 0.02], "900 K": [-0.5, -0.4, -0.22, -0.02]}, "conductivity_mass_in_electron_masses": {"300 K": [4.7, 4.7, 4.7, 5.1], "600 K": [5.8, 5.8, 5.9, 6.6], "900 K": [7.3, 7.3, 7.4, 8.2]}, "seebeck_mass_in_electron_masses": {"300 K": [5.2, 5.2, 5.1, 3.9], "600 K": [3.5, 3.5, 3.5, 2.9], "900 K": [2.8, 2.8, 2.8, 2.4]}, "highest_power_factor_over_relaxation_time_1e10_W_per_m_K2_s": {"300 K": 8.3, "600 K": 9.8, "900 K": 10}, "doping_at_that_power_factor_per_cm3": {"300 K": 4e+20, "600 K": 6e+20, "900 K": 7e+20}, "seebeck_coefficient_at_that_power_factor_microvolt_per_K": {"300 K": -182, "600 K": -193, "900 K": -196}, "gap_of_these_bands_eV": 0.92}, "ground_state": {"method": "r²SCAN+rVV10", "program": "dft", "energy_above_hull_meV_per_atom": 1, "magnetic_order": "none"}, "notes_on_the_results": {"notes": ["The undoped crystal's own electrons and holes change the coefficient by 10 μV/K or more up to 10¹⁸ per cm³ at 600 K and up to 10¹⁹ at 900 K, and the second set's often at heavier doping and lower temperature too. Those values, of which some even have their sign reversed, hang on the gap, and on giving electrons and holes the same relaxation time. r²SCAN usually makes a gap too narrow. HSE06 gives these bands a gap of 1.42 eV.", "The bands have a gap of 0.92 eV, against a gap of 1.00 eV without spin–orbit coupling.", "Within 0.3 eV of their bottom, the conduction bands have minima at the zone-boundary point k = (1, 0, 0) (one valley), at a point near k = (0.54, 0, −0.39) (2 valleys, in one spin–orbit branch, 0.17 eV higher) and at a point near k = (0.46, 0, −0.41) (2 valleys, in one spin–orbit branch, 0.20 eV higher). Here k is in the reciprocal axes of the conventional cell. Valleys with a barrier of under 15 meV between them count as one. Where the coupling parts the spins, a valley that is named for a point may lie beside it. Where two bands cross, the interpolation can make the crossing look like a valley.", "The sums count the calculated bands' states within 1.2 eV of the band edges, with BoltzTraP2's limit on the Fermi function's argument (fd._FD_XMAX) set to 60. For the second set, our script finds the mean squared velocity at each energy in bins of 0.005 meV, on up to eight randomly shifted k-meshes.", "BoltzTraP2 interpolated the bands from 645 k-points that symmetry leaves distinct, and misses further points near the edges by about 1 meV. The crystal's lattice planes lie up to 10.9 Å apart, so each k-point near a band edge was put on a line of 12 across the zone, at right angles to those planes. As a check, the sums were repeated with lines of half as many, and with a Fourier series that is smoother from one line to the next, each time with other random shifts. That changes the given tables of Seebeck coefficients and conductivities by 1% or less, with a coefficient's size taken as at least 86 μV/K and at most 500.", "The undoped values hang on the gap, and the coefficient above all on the assumption that electrons and holes have the same relaxation time. At 600 K they hold only for a perfect crystal, since a real one's defects can outnumber so few carriers. At 300 K so few carriers cross the gap that they aren't given.", "The remaining notes are on the crystal's structure and ground state.", "At its size, the gap in r²SCAN+rVV10 is typically 20 to 40% too narrow, by our tests, and can be under half the real one."]}, "run_times": {"this_property": ["r²SCAN single point, 2 runs (10 atoms): 9 s (36 k-points) and 31 s (135 k-points) on 4 vCPUs (AMD EPYC).", "r²SCAN single point with band energies (10 atoms, 36 k-points, bands at 100 k-points): 16 s on 16 vCPUs (AMD EPYC).", "r²SCAN single point with band energies (10 atoms, 36 k-points, bands at 45 k-points): 26 s on 4 vCPUs (AMD EPYC).", "r²SCAN+SOC single point with band energies, 3 runs (10 atoms, 36 k-points): from 41 s (bands at 40 k-points) to 2.6 min (bands at 257 k-points) on 16 vCPUs, summing to 4.4 min.", "r²SCAN+SOC single point with band energies (10 atoms, 36 k-points, bands at 230 k-points): 2.4 min on 16 vCPUs (Intel Xeon).", "BoltzTraP2, band interpolation and Boltzmann transport, 3 runs (10 atoms, 28 bands): from 23 s (492 irreducible k-points) to 24 s (645 irreducible k-points) on 4 vCPUs (Intel Xeon), summing to 71 s.", "BoltzTraP2, band interpolation and search for valleys (10 atoms, 28 bands, 421 irreducible k-points): 6 s on 4 vCPUs (AMD EPYC).", "Together these used 2.0 vCPU-hours."]}}